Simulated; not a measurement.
{"formula": "Ca6AuIn2", "space_group": "P4_2/mnm", "property": "relaxed structure and formation energy", "method": {"name": "r²SCAN", "program": "dft", "known_error": "On alloys and other crystals with few anions or none in our tests, it missed measured formation enthalpies by 0.05 eV per atom and volumes by 1.5% on average. Its competing phases and elements may have used any of our builds. Put on one zero, their energies agreed within 0.13 meV per atom in nine of ten, but about one magnetic run in fifty ended in another state."}, "notes": ["A learned potential took the relaxation's first steps, and DFT finished it. No distortion of lower symmetry was looked for, except any that an order of spins or orbitals brings, so the crystal may be unstable against one.", "The values with spin–orbit coupling rest on a further run, with no atom moved. All the others leave it out.", "The hull is built from a list of measured and predicted phases of these elements, in the same method. Most of those were relaxed by a learned potential and then loosely by DFT, which in a few left the potential's cell as it was.", "In our tests the cohesive energies of 22 transition metals missed by 0.4 eV per atom on average, and a compound carries its elements' errors in proportion.", "The states at the Fermi level are averaged over about 0.1 eV.", "A label such as Ca1 counts that element's sites, in the structure's order.", "The formation energy is relative to fcc Ca, fcc Au and tetragonal In.", "Our list of phases has no other structure of this formula, so none was compared."], "structure": {"cell": {"a": 10.226, "c": 5.359}, "sites": [["Ca", "4f", 0.384, 0.384, 0], ["Ca", "8i", 0.0349, 0.2983, 0], ["Au", "2a", 0, 0, 0], ["In", "4g", 0.2865, 0.7135, 0]], "relaxed_in": "r²SCAN", "before_relaxation": {"source": "a calculated one from the Alexandria database", "space_group": "P4_2/mnm", "cell": {"a": 10.239, "c": 5.38}, "sites": [["Ca", "4f", 0.3832, 0.3832, 0], ["Ca", "8i", 0.0353, 0.3008, 0], ["Au", "2a", 0, 0, 0], ["In", "4g", 0.2867, 0.7133, 0]]}}, "values": {"formation_energy_eV_per_atom": -0.525, "energy_above_hull_meV_per_atom": 17, "cohesive_energy_eV_per_atom": 2.83, "band_gap_eV": 0.0, "states_at_fermi_level_per_eV_per_atom": 0.33, "unenhanced_sommerfeld_coefficient_mJ_per_K2_per_mol_of_atoms": 0.79, "density_g_per_cm3": 3.95, "volume_Å3_per_atom": 31.14, "magnetic_order": "none", "formation_energy_with_spin_orbit_eV_per_atom": -0.527, "band_gap_with_spin_orbit_eV": 0.0, "states_at_fermi_level_with_spin_orbit_per_eV_per_atom": 0.36, "dimensions_of_bonding": 3, "is_polar": false, "nearest_neighbours_Å": {"Ca–Au": 3.07, "Ca–In": 3.29}, "neighbours": {"Ca1": "2 Au at 3.16 Å, 7 Ca (1 at 3.35, 4 at 3.61 and 2 at 3.68 Å) and 4 In (2 at 3.51 and 2 at 3.64 Å)", "Ca2": "1 Au at 3.07 Å, 3 In (1 at 3.29 and 2 at 3.36 Å) and 8 Ca at 3.61 to 3.99 Å", "Au": "8 Ca (4 at 3.07 and 4 at 3.16 Å) [cube]", "In": "10 Ca at 3.29 to 3.64 Å"}, "lowest_mixture_of_other_formulas": [{"formula": "Ca5Au2In", "space_group": "I4/mcm", "share_of_atoms": 0.444, "formation_energy_eV_per_atom": -0.666, "structure_is_from": "Alexandria"}, {"formula": "Ca8In3", "space_group": "P-1", "share_of_atoms": 0.306, "formation_energy_eV_per_atom": -0.423, "structure_is_from": "the Materials Project"}, {"formula": "Ca2In", "space_group": "Pnma", "share_of_atoms": 0.25, "formation_energy_eV_per_atom": -0.468, "structure_is_from": "the Materials Project"}], "energy_above_that_mixture_meV_per_atom": 17}, "notes_on_the_results": {"notes": ["The relaxed crystal is itself among the listed phases, one from Alexandria.", "No lower state came from starting with parallel or opposed spins."]}, "run_times": {"relaxation_and_ground_state": ["The learned potential PET-MAD, first guess at the structure, which DFT may not use (18 atoms): 11 s on 4 vCPUs (AMD EPYC).", "r²SCAN single point, 2 runs (18 atoms): 16 s (72 k-points, light settings) and 45 s (24 k-points, spin-polarised) on 4 vCPUs (AMD EPYC).", "r²SCAN single point, 9 runs (18 atoms): from 13 s (160 k-points) to 75 s (72 k-points, spin-polarised, light settings) on 16 vCPUs (AMD EPYC), summing to 5.1 min.", "r²SCAN relaxation (18 atoms, 72 k-points, 4 steps): 13 s on 16 vCPUs (AMD EPYC).", "r²SCAN single point with band energies (18 atoms, 80 k-points, bands at 54 k-points): 23 s on 16 vCPUs (AMD EPYC).", "r²SCAN single point with density of states (18 atoms, 32 k-points, 256-point k-mesh for the density of states): 16 s on 16 vCPUs (AMD EPYC).", "r²SCAN+SOC single point with density of states (18 atoms, 32 k-points, 256-point k-mesh for the density of states): 47 s on 16 vCPUs (AMD EPYC).", "Together these used 1.9 vCPU-hours."]}}